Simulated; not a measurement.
{"formula": "Y6CrBi2", "space_group": "P-62m", "property": "relaxed structure and formation energy", "method": {"name": "r²SCAN+rVV10", "program": "our DFT code"}, "notes": ["A learned potential took the relaxation's first steps, and DFT finished it. No distortion of lower symmetry was looked for, except any that an order of spins or orbitals brings, so the crystal may be unstable against one.", "The values with spin–orbit coupling rest on a further run, with no atom moved and the spins started along c. All the others leave it out. In our tests on six compounds, our DFT code and VASP differed by 0.01 eV per atom on average in the coupling's effect on the formation energy.", "The hull is built from a list of measured and predicted phases of these elements, in the same method. Most of those were relaxed by a learned potential and then loosely by DFT, which in a few left the potential's cell as it was.", "In our tests the cohesive energies of 22 transition metals missed by 0.4 eV per atom on average, and a compound carries its elements' errors in proportion.", "Without spin–orbit coupling, which lowers free atoms of Tl, Pb, Bi and Po, the cohesive energy is too high.", "The states at the Fermi level are averaged over about 0.1 eV.", "A label such as Y1 counts that element's sites, in the structure's order.", "Our list of phases has no other structure of this formula, so none was compared.", "r²SCAN puts the magnetic metals Cr, Fe and Co too low in energy beside many of their compounds, so one that has been made can seem unstable, most of all where that element is among its competing phases. In our tests, the formation energies of CoSb, Co₂P, Zr₂Co, HfCo₂, FeGe, FeSi and Cr₃Si lay about 0.1 to 0.2 eV per atom above measured ones, but those of Pt's alloys with Cr or Fe (CrPt₃, FePt, FePt₃ and Fe₃Pt) lay about as far below.", "r²SCAN+rVV10 can give a metal moments that are too large, or that the real one lacks, and can choose the wrong order."], "structure": {"cell": {"a": 8.327, "c": 4.345}, "sites": [["Y", "3f", 0.4042, 0, 0], ["Y", "3g", 0.7591, 0, 0.5], ["Cr", "1a", 0, 0, 0], ["Bi", "2d", "1/3", "2/3", 0.5]], "relaxed_in": "r²SCAN+rVV10", "before_relaxation": {"source": "a calculated one from the Alexandria database", "space_group": "P-62m", "cell": {"a": 8.312, "c": 4.311}, "sites": [["Y", "3f", 0.3911, 0, 0], ["Y", "3g", 0.7661, 0, 0.5], ["Cr", "1a", 0, 0, 0], ["Bi", "2d", "1/3", "2/3", 0.5]]}}, "values": {"formation_energy_eV_per_atom": -0.536, "energy_above_hull_meV_per_atom": 0, "cohesive_energy_eV_per_atom": 4.41, "band_gap_eV": 0.0, "states_at_fermi_level_per_eV_per_atom": 0.51, "unenhanced_sommerfeld_coefficient_mJ_per_K2_per_mol_of_atoms": 1.2, "density_g_per_cm3": 6.39, "volume_Å3_per_atom": 28.98, "magnetic_order": "ferrimagnetic", "kind_of_order_is_decided_in_this_method": true, "net_moment_μB_per_formula_unit": 0.77, "formation_energy_with_spin_orbit_eV_per_atom": -0.518, "band_gap_with_spin_orbit_eV": 0.0, "states_at_fermi_level_with_spin_orbit_per_eV_per_atom": 0.51, "dimensions_of_bonding": 3, "is_polar": false, "nearest_neighbours_Å": {"Y–Cr": 2.96, "Y–Bi": 3.23}, "neighbours": {"Y1": "4 Bi at 3.34 Å, 1 Cr at 3.37 Å and 6 Y (4 at 3.65 and 2 at 3.67 Å)", "Y2": "2 Cr at 2.96 Å, 2 Bi at 3.23 Å and 8 Y (2 at 3.47, 4 at 3.65 and 2 at 3.67 Å)", "Cr": "9 Y (6 at 2.96 and 3 at 3.37 Å) [tricapped trigonal prism]", "Bi": "9 Y (3 at 3.23 and 6 at 3.34 Å)"}, "lowest_mixture_of_other_formulas": [{"formula": "Y5Bi3", "space_group": "Pnma", "share_of_atoms": 0.593, "formation_energy_eV_per_atom": -0.889, "structure_is_from": "the Materials Project"}, {"formula": "Y", "share_of_atoms": 0.296}, {"formula": "Cr", "share_of_atoms": 0.111}], "energy_above_that_mixture_meV_per_atom": -8}, "notes_on_the_results": {"notes": ["The formation energy is relative to hcp Y (ferromagnetic in r²SCAN+rVV10, unlike the real metal; the moments lower that metal by about 40 meV per Y atom), antiferromagnetic bcc Cr and rhombohedral Bi."], "on_the_method": {"known_error": "On compounds with a large volume per atom in our tests, it missed measured formation enthalpies by 0.06 eV per atom and volumes by 1.7% on average. Its competing phases and elements may have used any of our builds. Put on one zero, their energies agreed within 0.13 meV per atom in nine of ten, but about one magnetic run in fifty ended in another state."}}, "run_times": {"relaxation_and_ground_state": ["The learned potential PET-OMat, first guess at the structure, which DFT may not use (9 atoms): 8 s on 4 vCPUs (Intel Xeon).", "Our DFT code, r²SCAN+rVV10 single point, 2 runs (9 atoms, spin-polarised): 62 s (54 k-points) and 1.9 min (200 k-points, light settings) on 4 vCPUs (Intel Xeon).", "Our DFT code, r²SCAN+rVV10 relaxation, 2 runs (spin-polarised): 20 s (9 atoms, 225 k-points, 6 steps) and 38 s (18 atoms, 72 k-points, 4 steps) on 16 vCPUs.", "Our DFT code, r²SCAN+rVV10 single point (9 atoms, 200 k-points, spin-polarised, light settings): 47 s on 4 vCPUs (Intel Xeon).", "Our DFT code, r²SCAN+rVV10 single point, 9 runs (spin-polarised): from 11 s (9 atoms, 288 k-points, light settings) to 79 s (36 atoms, 96 k-points, light settings) on 16 vCPUs, summing to 5.3 min.", "Our DFT code, r²SCAN+rVV10 single point with band energies (9 atoms, 432 k-points, bands at 98 k-points, spin-polarised): 36 s on 16 vCPUs (AMD EPYC).", "Our DFT code, r²SCAN+rVV10 single point with density of states (9 atoms, 112 k-points, 896-point k-mesh for the density of states, spin-polarised): 26 s on 16 vCPUs (Intel Xeon).", "Our DFT code, r²SCAN+rVV10+SOC single point with density of states (9 atoms, 112 k-points, 896-point k-mesh for the density of states): 96 s on 16 vCPUs (Intel Xeon).", "Together these used 2.6 vCPU-hours."]}}